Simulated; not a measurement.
{"formula": "Sc3In3ZrSe8", "space_group": "R-3m", "property": "plasma frequency and Fermi velocity", "method": {"name": "r²SCAN+rVV10", "program": "The DFT code and BoltzTraP2 26.3.1", "known_error": "In our tests on 28 metals, its plasma frequencies missed the measured ones by 13% in the median and were mostly too high, most of all in the magnets Fe and FeSn, at 1.7 and 2.6 times the measured."}, "notes": ["BoltzTraP2 interpolated the bands from 165 irreducible k-points. The sums over the Fermi surface are at 300 K, without spin–orbit coupling. The plasma frequency is Drude's, unscreened. All electrons are taken to have one mean free path λ, which isn't calculated. Correlations that make electrons heavier are left out."], "caution": "Some of these results are doubtful; see the notes after them.", "structure": {"cell": {"a": 7.719, "c": 22.773}, "sites": [["Sc", "9d", 0.5, 0, 0.5], ["In", "9e", 0.5, 0, 0], ["Zr", "3b", 0, 0, 0.5], ["Se", "6c", 0, 0, 0.2335], ["Se", "18h", 0.1662, 0.8338, 0.568]], "relaxed_in": "r²SCAN+rVV10", "starting_structure": "a calculated one from the Alexandria database"}, "values": {"plasma_frequency_eV": 0.3, "rms_fermi_velocity_1e5_m_per_s": 2.29, "resistivity_times_mean_free_path_1e-16_ohm_m2": null, "lowest_plasma_frequency_eV": 0.26, "highest_plasma_frequency_eV": 0.38, "resistivity_times_mean_free_path_along_best_axis_1e-16_ohm_m2": null, "resistivity_times_mean_free_path_along_worst_axis_1e-16_ohm_m2": null}, "ground_state": {"method": "r²SCAN+rVV10", "program": "dft", "energy_above_hull_meV_per_atom": 26, "magnetic_order": "none"}, "notes_on_the_results": {"notes": ["The plasma frequency is 0.26 eV in the ab plane and 0.38 along c, with a root mean square of 0.30. On their own k-mesh, these sums have 0.017 states per eV and atom at the Fermi level.", "The resistivity times λ is 1500 × 10⁻¹⁶ Ω m² in the ab plane and 1300 along c, with a harmonic mean of 1500. A product of over 999 isn't given as a value, since it is only rough, and the k-mesh's noise can make it far too low.", "In this method it has few carriers, whose number rests on a slight overlap of the bands, so these figures are only rough.", "The remaining notes are on the crystal's structure and ground state.", "The ground state's bands, in r²SCAN+rVV10, touch or overlap only slightly, and that functional can close a real gap."]}, "run_times": {"this_property": ["r²SCAN+rVV10 single point with band energies, 5 runs (15 atoms, 4×4×4 k-mesh): from 10 s (bands at 28 k-points) to 34 s (bands at 320 k-points) on 16 vCPUs (AMD EPYC), summing to 1.8 min.", "BoltzTraP2, band interpolation and Boltzmann transport, 3 runs (15 atoms, 4 bands): from 3 s (28 irreducible k-points) to 3 s (165 irreducible k-points) on 4 vCPUs (AMD EPYC), summing to 9 s.", "Together these used 29 vCPU-minutes."]}}